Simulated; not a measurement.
{"formula": "K2NaCu2Br6", "space_group": "C2/m", "property": "magnetic ground state among collinear orders", "method": {"name": "r²SCAN+U+rVV10 (U = 3 eV on Cu)", "program": "dft", "known_error": "It can choose the wrong order, or give one to a crystal that really has none, and on three antiferromagnets of divalent Cu in our tests, r²SCAN with a U made the strongest coupling 1.3 to 1.9 times the measured one. Its competing phases and elements may have used any of our builds. Put on one zero, their energies agreed within 0.13 meV per atom in nine of ten, but about one magnetic run in fifty ended in another state."}, "notes": ["The moments are spins alone, and a site's is that within a sphere whose radius is about 0.4 of its atom's shortest bond.", "A label such as Br2 counts that element's sites, in the structure's order."], "caution": "Some of these results are doubtful; see the notes after them.", "values": {"magnetic_order": "antiferromagnetic", "kind_of_order_is_decided_in_this_method": false, "net_moment_μB_per_formula_unit": 0.0, "site_moments_μB": {"Cu": [0.23, -0.23], "Br2": [0.07, -0.07]}, "list_of_orders": [{"order": "the ground state's order (spins opposed in all of the Cu–Cu pairs at 2.84 Å, all at 5.46 Å and none at 6.21 Å)", "energy_meV_per_magnetic_atom": -1.9}, {"order": "spins opposed in none of the Cu–Cu pairs at 2.84 Å, none at 5.46 Å and all at 6.21 Å", "energy_meV_per_magnetic_atom": -1.0}, {"order": "parallel spins", "energy_meV_per_magnetic_atom": 0}, {"order": "spins opposed in none of the Cu–Cu pairs at 2.84 Å, all at 5.46 Å and none at 6.21 Å", "energy_meV_per_magnetic_atom": 0.1}]}, "structure": {"cell": {"a": 13.262, "b": 7.243, "c": 7.922, "beta": 119.44}, "sites": [["K", "4i", 0.2291, 0, 0.714], ["Na", "2a", 0, 0, 0], ["Cu", "4i", 0.4492, 0, 0.2949], ["Br", "4i", 0.2487, 0, 0.1386], ["Br", "8j", 0.065, 0.2471, 0.3233]], "relaxed_in": "r²SCAN+U+rVV10 (U = 3 eV on Cu)", "starting_structure": "a calculated one from the Alexandria database"}, "ground_state": {"method": "r²SCAN+U+rVV10", "program": "dft", "energy_above_hull_meV_per_atom": 75}, "notes_on_the_results": {"notes": ["By their coarse meshes of k-points, the list's energies can be several meV off.", "The magnetic order is undecided, since the lowest states are too close to rank with confidence. One of them has a net moment of 1.0 μB per formula unit, and the values are for another. Spins are opposed in all of the Cu–Cu pairs at 2.84 Å. The spins form alternating (011) layers, 2.5 Å apart.", "This is the lowest state found from 19 collinear starts. The list's distances and energies, per Cu, are from rougher runs with fewer k-points, on the structure relaxed from parallel spins. With the full k-points, and relaxed only where that promised a gain, this state lies 0.5 meV per Cu below parallel spins. Relaxing this order promised next to no gain, so its structure is the one to which the parallel start relaxed. The list leaves out further states, from +0.4 up.", "The electrons with a U may settle in several states, and this is the lowest that a search found in this cell.", "The ground state's Fermi level lies about 0.3 eV below a gap of about 3.0 eV, with 2 holes between them for every 22 atoms.", "The crystal comes out as a metal with its U, which suits insulators: a U favours moments, and an order of charges or orbitals that would open a gap can be missed."]}}